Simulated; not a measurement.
{"material": "amorphous SiO₂/largely crystalline HfO₂ with an oxide layer of 50% Bi and 50% Sn, at 3.6×10¹⁴ cations/cm²", "family": "thinner and thicker dipole layers between amorphous silica and largely crystalline hafnia", "design": {"dopant": "Bi", "codopant": "Sn", "share": 50, "cations": 4}, "added_cations_1e14_per_cm2": {"Bi": 1.81, "Sn": 1.81}, "method": "Learned potentials made this structure. NEP89 quenched the two films, and PET-MAD relaxed them, and then, with every mass set to 25 u, melted the middle of the stack at 5000 K, held it at 3200 K for 4.5 ps, cooled it to 1400 K in 9 ps and then to 100 K, and relaxed it. r²SCAN at 500 eV (PAW, Γ point, dipole correction) then relaxed it for up to 12 steps, towards 0.12 eV/Å. Atoms tagged 0 stayed where the potentials put them, and those tagged 2 moved as one body. The undoped stacks' and crystalline oxides' values were calculated beforehand in the DFT code, with the same PAW files. A threshold shift is the vacuum step of a blank, which is the same stack with a layer of HfO₂, less this stack's. The blank's layer has as many cations as this one. What HSE06 adds to the blank is taken from a blank with eight. No cell was tested for whether bonds still join the silica to the hafnia.", "check_against_measurements": "At this dose the method failed its check. With La, Al and Y, mean shifts from the blank were 0.165 V off, where predicting no shift gives 0.166, though the three came out in the measured order. From the stack with no layer, which wasn't the check's zero, they were 0.05 V off. The measured values were interpolated or scaled from other doses, and the other elements and quantities are unchecked at this one. No measured shift was compared for Bi. No measured shift was compared for Sn.", "limits": "There is no silicon channel, gate metal or fixed charge, and the layer was put at the interface by hand. The potentials have no explicit long-range electrostatics. PET-MAD's energies favour large dipoles more than r²SCAN's do, so it probably exaggerates differences between layers. The slab's free faces can set its gap. The melt's height is fixed by an assumed volume for each oxide, which the added thickness mostly repeats.", "note": "This is one small glass. Its step scatters from glass to glass by 0.6 to 1.2 V, depending on the layer, so only the mean of many is a prediction. A state's shares are as the DFT code divides it among the atoms, and another division would give other shares.", "zero_of_the_shifts": "The blank only adds HfO₂ to HfO₂, which should shift nothing, yet its vacuum step lies 0.21 ± 0.05 V from that of the stack with no layer, for an unknown cause. So the zero of these shifts is unsure by about that much, and those from the blank were mostly more negative than the measured ones. This layer's mean shift is negative from the blank and positive from the stack with no layer, so the calculation doesn't show which way it moves a threshold.", "threshold_shift_of_all_cells_V": {"mean": -0.192, "standard_error": 0.061, "cells": 123, "mean_from_the_stack_with_no_layer": 0.01}, "r2SCAN": {"vacuum_step_hafnia_less_silica_eV": -1.303, "slab_gap_eV": 3.761, "highest_filled_state_shares": {"Si": 0.0, "O": 0.96, "Hf": 0.04, "Bi": 0.0, "Sn": 0.0}, "lowest_empty_state_shares": {"Si": 0.0, "O": 0.43, "Hf": 0.13, "Bi": 0.38, "Sn": 0.06}, "threshold_shift_V": -0.517, "largest_force_left_eV_per_angstrom": 0.112, "dopants": {"Bi": {"effective_coordination_number": 4.86, "oxygen_bond_angstrom": 2.312, "share_of_its_oxygens_on_Si": 0.09, "share_of_its_oxygens_on_Hf": 1.0}, "Sn": {"effective_coordination_number": 5.36, "oxygen_bond_angstrom": 2.053, "share_of_its_oxygens_on_Si": 0.27, "share_of_its_oxygens_on_Hf": 0.73}}, "Si_O_Si_bridges": 44, "oxygens_on_one_Si": 8, "O_O_bonds": 0}, "structure_from_the_learned_potentials": {"cell_angstrom": [10.5, 10.5, 28.0], "elements": "Si Si Si O O O O O Si O O O O O O O O O Si O Si O O O Si O O O O O Si O Si O O Si Si O Si Si Si O O O Si O O O Si O O Si O Si Si O O O O O O O O Si O O O Si Si O Si Si Hf O O Hf Hf O Hf O O O O O O Hf O Hf O Hf Hf O O Hf Hf O O O O Hf O O Hf O O O O Hf Hf Hf O Hf O O O O O Hf O O O O O Hf O Hf Hf O Hf O O O Hf O Hf O O O O O Hf O O O O O O Bi Sn Bi O Sn O O O", "tags": "10100011001001011011010010101011010110001111011001101101000110010101100012212221222112122222121212221112112111221111212111212122111122222121112111111111111", "positions_angstrom": [[5.301, 9.495, 10.723], [5.356, 6.507, 5.959], [5.494, 1.65, 9.294], [4.18, 5.397, 5.798], [1.628, 4.806, 5.726], [1.114, 8.47, 7.893], [4.718, 2.446, 10.451], [4.207, 2.693, 14.831], [8.049, 5.33, 6.171], [6.78, 2.412, 8.624], [0.065, 1.914, 12.84], [6.089, 2.103, 6.107], [2.906, 4.525, 8.022], [2.582, 2.738, 12.132], [0.042, 10.028, 6.094], [8.717, 2.948, 11.37], [8.723, 9.557, 17.467], [6.75, 5.894, 5.366], [2.754, 5.612, 9.307], [6.065, 9.456, 12.162], [1.043, 8.726, 6.301], [5.523, 8.125, 9.86], [2.514, 9.02, 5.742], [9.442, 9.755, 8.427], [0.642, 1.693, 9.551], [4.476, 9.098, 7.645], [3.677, 9.61, 10.817], [7.927, 3.803, 6.679], [1.912, 0.136, 12.38], [8.487, 1.21, 6.876], [9.758, 4.016, 10.716], [2.078, 1.038, 9.926], [0.017, 8.71, 9.051], [10.465, 4.843, 11.887], [3.513, 2.834, 6.085], [1.684, 1.655, 12.992], [9.363, 1.521, 11.805], [0.571, 7.324, 5.64], [4.574, 1.642, 6.458], [4.758, 7.742, 8.479], [3.86, 3.464, 11.366], [10.035, 0.921, 10.465], [5.961, 0.244, 9.939], [6.358, 0.938, 13.97], [0.358, 5.767, 6.08], [0.469, 3.256, 9.896], [0.999, 9.164, 10.297], [5.62, 6.753, 7.542], [9.351, 6.058, 8.605], [1.476, 6.153, 10.235], [8.943, 4.927, 9.667], [4.083, 9.208, 6.064], [3.538, 4.759, 10.455], [0.872, 6.207, 11.801], [9.804, 0.37, 7.298], [9.637, 7.419, 9.416], [4.896, 7.964, 5.34], [0.142, 5.61, 7.7], [4.504, 1.344, 8.063], [8.317, 0.438, 12.333], [2.063, 6.212, 12.901], [0.369, 1.413, 8.003], [4.37, 0.25, 5.641], [4.728, 4.081, 14.133], [9.456, 5.36, 5.344], [10.314, 7.363, 12.277], [3.315, 7.041, 8.646], [2.162, 10.173, 10.827], [7.088, 10.268, 13.151], [8.207, 6.273, 7.491], [3.06, 4.377, 6.399], [7.349, 2.369, 7.088], [6.761, 5.92, 15.528], [9.978, 5.201, 22.604], [6.482, 8.008, 22.659], [8.092, 1.874, 18.411], [1.232, 9.159, 22.228], [9.98, 10.451, 22.605], [8.229, 3.909, 22.233], [7.775, 9.208, 14.221], [1.23, 7.689, 20.838], [1.228, 5.165, 20.646], [2.979, 5.202, 22.599], [2.91, 3.822, 18.189], [8.412, 7.346, 16.115], [2.98, 1.326, 21.129], [4.879, 2.458, 17.347], [8.232, 9.158, 22.233], [6.477, 2.759, 22.66], [6.479, 1.322, 21.135], [1.229, 3.909, 22.228], [8.228, 2.438, 20.846], [5.948, 0.109, 16.542], [2.981, 6.575, 21.13], [8.206, 5.324, 18.554], [4.738, 10.415, 20.647], [6.478, 0.985, 19.037], [2.981, 8.012, 22.655], [4.735, 5.166, 20.648], [4.73, 3.909, 22.23], [2.988, 1.172, 19.082], [3.177, 0.442, 16.73], [1.192, 0.576, 18.408], [8.231, 7.688, 20.844], [7.581, 6.336, 13.825], [8.09, 4.907, 16.582], [8.229, 5.162, 20.65], [4.142, 7.236, 17.326], [9.306, 7.298, 13.997], [2.837, 2.487, 16.398], [4.732, 7.69, 20.842], [9.978, 1.323, 21.132], [7.939, 2.068, 16.472], [10.061, 4.086, 18.06], [1.1, 9.355, 17.432], [1.942, 1.558, 14.566], [8.229, 10.413, 20.65], [6.104, 1.979, 15.628], [6.479, 5.199, 22.607], [9.908, 1.27, 19.046], [1.053, 6.424, 16.977], [0.088, 8.435, 15.198], [1.228, 10.414, 20.646], [1.375, 5.12, 18.437], [9.983, 8.011, 22.656], [4.682, 0.303, 18.282], [4.734, 9.159, 22.23], [1.228, 2.438, 20.838], [10.104, 7.975, 17.186], [3.979, 5.394, 14.636], [0.974, 1.924, 17.018], [4.45, 8.886, 18.25], [6.481, 6.573, 21.134], [4.73, 2.44, 20.84], [9.979, 6.574, 21.131], [6.48, 10.449, 22.608], [2.981, 10.452, 22.598], [9.818, 6.647, 18.895], [2.978, 2.761, 22.654], [10.376, 5.721, 14.684], [4.967, 4.253, 18.61], [3.054, 6.371, 18.906], [9.98, 2.761, 22.657], [6.514, 6.248, 19.0], [5.841, 7.684, 16.153], [5.074, 5.38, 17.05], [6.992, 3.6, 18.742], [9.993, 3.744, 15.855], [1.972, 5.973, 14.896], [2.009, 9.638, 15.321], [4.844, 3.95, 12.544], [7.259, 9.118, 16.22], [2.961, 7.629, 15.723], [1.717, 4.167, 15.809], [6.248, 4.009, 14.795]]}, "structure_after_r2SCAN": {"cell_angstrom": [10.5, 10.5, 28.0], "elements": "Si Si Si O O O O O Si O O O O O O O O O Si O Si O O O Si O O O O O Si O Si O O Si Si O Si Si Si O O O Si O O O Si O O Si O Si Si O O O O O O O O Si O O O Si Si O Si Si Hf O O Hf Hf O Hf O O O O O O Hf O Hf O Hf Hf O O Hf Hf O O O O Hf O O Hf O O O O Hf Hf Hf O Hf O O O O O Hf O O O O O Hf O Hf Hf O Hf O O O Hf O Hf O O O O O Hf O O O O O O Bi Sn Bi O Sn O O O", "tags": "10100011001001011011010010101011010110001111011001101101000110010101100012212221222112122222121212221112112111221111212111212122111122222121112111111111111", "positions_angstrom": [[5.346, 9.476, 10.701], [5.356, 6.507, 5.959], [5.511, 1.628, 9.282], [4.18, 5.397, 5.798], [1.628, 4.806, 5.726], [1.114, 8.47, 7.893], [4.754, 2.42, 10.447], [4.381, 2.695, 14.738], [8.049, 5.33, 6.171], [6.78, 2.412, 8.624], [0.133, 1.926, 12.839], [6.089, 2.103, 6.107], [2.906, 4.525, 8.022], [2.631, 2.771, 12.073], [0.042, 10.028, 6.094], [8.79, 2.935, 11.349], [8.944, 9.596, 17.308], [6.75, 5.894, 5.366], [2.788, 5.605, 9.286], [6.144, 9.421, 12.119], [1.043, 8.726, 6.301], [5.543, 8.104, 9.847], [2.514, 9.02, 5.742], [9.442, 9.755, 8.427], [0.709, 1.702, 9.526], [4.476, 9.098, 7.645], [3.723, 9.608, 10.81], [7.927, 3.803, 6.679], [1.959, 0.164, 12.321], [8.487, 1.21, 6.876], [9.816, 4.015, 10.693], [2.146, 1.032, 9.862], [0.017, 8.71, 9.051], [10.525, 4.838, 11.867], [3.513, 2.834, 6.085], [1.76, 1.68, 12.94], [9.448, 1.518, 11.784], [0.571, 7.324, 5.64], [4.574, 1.642, 6.458], [4.758, 7.742, 8.479], [3.921, 3.479, 11.322], [10.138, 0.92, 10.462], [5.996, 0.222, 9.906], [6.46, 0.931, 13.848], [0.358, 5.767, 6.08], [0.532, 3.267, 9.87], [1.036, 9.165, 10.274], [5.62, 6.753, 7.542], [9.351, 6.058, 8.605], [1.505, 6.117, 10.188], [8.972, 4.918, 9.666], [4.083, 9.208, 6.064], [3.608, 4.772, 10.415], [0.969, 6.174, 11.756], [9.804, 0.37, 7.298], [9.641, 7.418, 9.418], [4.896, 7.964, 5.34], [0.142, 5.61, 7.7], [4.504, 1.344, 8.063], [8.412, 0.41, 12.255], [2.187, 6.152, 12.826], [0.369, 1.413, 8.003], [4.37, 0.25, 5.641], [4.875, 4.094, 14.058], [9.456, 5.36, 5.344], [10.461, 7.374, 12.196], [3.315, 7.041, 8.646], [2.208, 10.176, 10.778], [7.193, 10.237, 13.072], [8.207, 6.273, 7.491], [3.06, 4.377, 6.399], [7.349, 2.369, 7.088], [6.954, 5.902, 15.41], [10.241, 5.184, 22.428], [6.744, 7.991, 22.484], [8.355, 1.845, 18.245], [1.494, 9.142, 22.053], [10.243, 10.434, 22.429], [8.492, 3.892, 22.057], [7.924, 9.202, 14.131], [1.493, 7.672, 20.662], [1.491, 5.148, 20.47], [3.241, 5.185, 22.424], [3.152, 3.829, 18.071], [8.594, 7.322, 16.066], [3.243, 1.309, 20.954], [5.106, 2.433, 17.225], [8.495, 9.141, 22.057], [6.74, 2.742, 22.484], [6.742, 1.305, 20.959], [1.492, 3.892, 22.052], [8.49, 2.421, 20.671], [6.164, 0.099, 16.401], [3.243, 6.558, 20.954], [8.456, 5.311, 18.376], [5.001, 10.398, 20.471], [6.739, 0.971, 18.865], [3.244, 7.995, 22.479], [4.998, 5.149, 20.472], [4.993, 3.892, 22.054], [3.242, 1.173, 18.909], [3.403, 0.418, 16.576], [1.44, 0.555, 18.28], [8.493, 7.671, 20.668], [7.759, 6.339, 13.718], [8.303, 4.861, 16.409], [8.492, 5.145, 20.474], [4.353, 7.233, 17.162], [9.469, 7.299, 13.903], [3.042, 2.486, 16.318], [4.995, 7.673, 20.666], [10.24, 1.306, 20.957], [8.156, 2.05, 16.308], [10.282, 4.07, 17.896], [1.309, 9.351, 17.292], [2.086, 1.592, 14.495], [8.492, 10.396, 20.474], [6.303, 1.98, 15.506], [6.742, 5.182, 22.431], [10.164, 1.25, 18.891], [1.302, 6.452, 16.815], [0.269, 8.43, 15.078], [1.491, 10.398, 20.47], [1.606, 5.121, 18.265], [10.246, 7.994, 22.48], [4.933, 0.278, 18.144], [4.996, 9.142, 22.055], [1.49, 2.421, 20.663], [10.318, 7.991, 17.058], [4.128, 5.401, 14.586], [1.194, 1.916, 16.916], [4.709, 8.863, 18.093], [6.744, 6.556, 20.958], [4.993, 2.423, 20.665], [10.242, 6.557, 20.956], [6.743, 10.432, 22.433], [3.244, 10.435, 22.423], [10.092, 6.623, 18.733], [3.241, 2.744, 22.478], [10.541, 5.722, 14.595], [5.226, 4.226, 18.472], [3.27, 6.379, 18.737], [10.243, 2.744, 22.482], [6.784, 6.254, 18.819], [6.029, 7.686, 15.986], [5.3, 5.372, 16.931], [7.251, 3.586, 18.573], [10.194, 3.7, 15.698], [2.138, 5.995, 14.824], [2.206, 9.66, 15.171], [4.92, 3.991, 12.469], [7.451, 9.1, 16.122], [3.171, 7.683, 15.563], [1.906, 4.175, 15.735], [6.411, 4.015, 14.666]]}, "run_times": ["melt and quench of 2 cells with the learned potential PET-MAD, 64 runs (155 atoms): 1,879 to 5,284 s each on 4 vCPUs (AMD EPYC, Intel Xeon).", "r²SCAN relaxation, 128 runs (155 atoms): 81 to 1,087 s each on 16 vCPUs (AMD EPYC, Intel Xeon).", "HSE06 single point, 4 runs (155 atoms): 502 to 830 s each on 16 vCPUs (AMD EPYC, Intel Xeon)."]}